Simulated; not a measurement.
{"formula": "Ca4Al6WO16", "space_group": "I-43m", "property": "the elastic constants, and the bulk, shear and Young's moduli, in a hybrid", "method": {"name": "small strains in a hybrid, starting from the crystal as relaxed in HSEsol", "program": "dft", "run_in": "HSEsol", "as_run": ["The DFT code strained the relaxed crystal in HSEsol. Its stresses are corrected for a coarse k-mesh by runs of r²SCAN."], "in_general": "The crystal is strained slightly along each independent direction, in the hybrid that relaxed it and its own magnetic order. Each cell's atoms are relaxed on a coarse k-mesh, and r²SCAN's change of stress on a fine one corrects for that, except in a magnetic or correlated insulator, or where a strain nearly closes r²SCAN's gap. The moduli are Hill's means at 0 K. The DFT code relaxes the crystal and each strained cell's atoms, and gives the stresses. Our own scripts combine them and fit the constants."}, "notes": ["The DFT code strained the relaxed crystal in HSEsol. Its stresses are corrected for a coarse k-mesh by runs of r²SCAN."], "values": {"bulk_modulus_in_GPa": 92, "shear_modulus_in_GPa": 37, "Young's_modulus_in_GPa": 98}, "structure": {"cell": {"a": 9.317}, "sites": [["Ca", "8c", 0.2486, 0.2486, 0.2486], ["Al", "12d", 0.25, 0.5, 0], ["W", "2a", 0, 0, 0], ["O", "8c", 0.1091, 0.1091, 0.1091], ["O", "24g", 0.1545, 0.1545, 0.5426]], "relaxed_in": "HSEsol", "starting_structure": "a calculated one from the Materials Project"}, "notes_on_the_results": {"notes": ["Elastic constants in GPa (atoms relaxed under strains of about 1%): C₁₁ = 117, C₁₂ = 78.9, C₄₄ = 57.1.", "A polycrystal, by Hill's mean: bulk modulus 91.7 GPa, shear modulus 36.9 GPa, Young's modulus 97.6 GPa, Poisson's ratio 0.32.", "Held at HSEsol's lattice and not its own, and with its atoms relaxed, r²SCAN gives a bulk modulus of 92.8 GPa and a shear modulus of 36.1 GPa."]}, "run_times": {"this_calculation": ["r²SCAN relaxation in a fixed cell for the elastic constants, 3 runs (27 atoms, 4×4×4 k-mesh): from 16 s (5 steps) to 28 s (6 steps) on 16 vCPUs (AMD EPYC), summing to 66 s.", "HSEsol relaxation in a fixed cell for the elastic constants, 2 runs (27 atoms, 2×2×2 k-mesh): 2.0 min (5 steps) and 3.1 min (6 steps) on 16 vCPUs.", "r²SCAN single point for the elastic constants, 4 runs (27 atoms): from 7 s (2×2×2 k-mesh) to 35 s (4×4×4 k-mesh) on 4 vCPUs (AMD EPYC), summing to 83 s.", "Together these used 1.8 vCPU-hours."]}}